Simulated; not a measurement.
{"formula": "RbBaNbS4", "space_group": "P2_1/m", "property": "spin–orbit splittings at the band edges", "method": {"name": "r²SCAN with spin–orbit coupling", "program": "dft", "known_error": "In our tests on 11 semiconductors with no atom heavier than tellurium, r²SCAN's split-off energies were typically 5% under the measured ones (in Carrier and Wei, arXiv:cond-mat/0403409), while its gaps are usually too narrow, and its spin splittings have had only one test against measurement (Sakano et al., arXiv:1205.3005)."}, "notes": ["The bands, and so the gap, were made self-consistent with spin–orbit coupling, with no atom moved.", "The crystal has an inversion, which with time reversal keeps every level twofold, so no band's spins are split.", "Coordinates of k are in the reciprocal axes of the conventional cell.", "The remaining notes are on the crystal's structure and ground state.", "The gap in r²SCAN+rVV10 is typically 20 to 30% too narrow, by our tests."], "caution": "The crystal's structure or ground state is in some doubt; see the notes after the results.", "structure": {"cell": {"a": 7.173, "b": 6.92, "c": 9.107, "beta": 108.1}, "sites": [["Rb", "2e", 0.2034, 0.25, 0.4271], ["Ba", "2e", 0.2694, 0.25, 0.9507], ["Nb", "2e", 0.7007, 0.25, 0.7973], ["S", "2e", 0.8776, 0.25, 0.0535], ["S", "2e", 0.9032, 0.25, 0.6486], ["S", "4f", 0.5041, 0.008, 0.2489]], "relaxed_in": "r²SCAN+rVV10", "starting_structure": "a calculated one from the Alexandria database"}, "values": {"r²SCAN_gap_without_the_coupling_eV": 2.57, "r²SCAN_gap_with_the_coupling_eV": 2.57, "valence_top_at": "near k = (0.33, 0, 0.17)", "conduction_bottom_at": "Γ", "valence_spin_splitting_meV": 0, "valence_spin_splitting_coefficient_α_eV_Å": 0, "conduction_spin_splitting_meV": 0, "conduction_spin_splitting_coefficient_α_eV_Å": 0}, "ground_state": {"method": "r²SCAN+rVV10", "program": "dft", "energy_above_hull_meV_per_atom": 23, "magnetic_order": "none"}, "notes_on_the_results": {"notes": ["Without the coupling, neither edge is a threefold level that lies clear of the other bands, so no split-off energy is given.", "The remaining notes are on the crystal's structure and ground state.", "The crystal lies 23 meV per atom above another structure of this formula, one built by analogy with a form of RbBaTaS₄, in space group Pnma."]}, "run_times": {"this_property": ["r²SCAN single point (14 atoms, 24 k-points): 9 s on 4 vCPUs (AMD EPYC).", "r²SCAN single point (14 atoms, 96 k-points): 6 s on 16 vCPUs (AMD EPYC).", "r²SCAN single point with band energies (14 atoms, 24 k-points, bands at 74 k-points): 16 s on 16 vCPUs (AMD EPYC).", "r²SCAN single point with band energies, 2 runs (14 atoms, 24 k-points): 10 s (bands at 26 k-points) and 15 s (bands at 20 k-points) on 4 vCPUs (AMD EPYC).", "r²SCAN+SOC single point with band energies (14 atoms, 24 k-points, with a search for the band edges over many further k-points): 42 s on 16 vCPUs (Intel Xeon).", "Together these used 19 vCPU-minutes."]}}